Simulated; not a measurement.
{"material": "amorphous Ga₀.₅Si₀.₅O₁.₅N₀.₁₇ on Si", "family": "amorphous insulators on silicon, germanium and other cubic channels", "design": {"channel": "Si", "host": "Si", "guest": "Ga", "share": 0.5, "nitrogen": 0.1}, "what": "one cell of amorphous Ga₀.₅Si₀.₅O₁.₅N₀.₁₇", "formula": "Ga23N7O70Si23", "method": "Quenched from the melt with the learned potential PET-MAD, which also gave the vibrations, and relaxed with its cell in r²SCAN (our DFT code). The gap with vibrations is from one snapshot, so its difference from the gap at rest is noisy. A gap is at Γ. It passes over one filled level for every 20 anions, and up to as many empty ones that are spread over fewer than ten atoms. The optical permittivity is from r²SCAN in VASP.", "check_against_measurements": {"summary": "This method failed its check, against internal photoemission from one group on 12 channels and photoemission from seven groups on silicon. Between channels, a change in the insulator's conduction edge over the channel's valence edge was 0.68 eV off (root mean square), where 0.5 was allowed and predicting no change gives 0.70. A change of insulator was 0.69 eV off for electrons, against 0.64, and 0.87 for holes, against 0.92. Without silica, both were about twice as far off as predicting no change. Against internal photoemission, the conduction edges of insulators other than silica lay 0.5 eV too low on silicon, on average, and 0.5 eV too high on germanium. Barriers for holes were 0.7 eV too high on average, and Al₂O₃'s and HfO₂'s on silicon 0.9 to 2.3 eV too high. Nine of the alloy channels weren't compared, SiGe among them. The channel's gap, which the barrier for electrons subtracts, is unchecked, as are the density, the permittivity and the bonds.", "properties": {}}, "caveats": ["By our own rule, a cell is partly crystallised if its cations' strongest Bragg peak is over half a perfect crystal's. Glassy ones have 0.15 to 0.4 of it, and some lie between.", "The hybrid's gaps of these glasses can miss those of real films by about 2 eV either way. Silica's is 9.9 eV against a measured 8.9 (Afanas'ev and Stesmans, 2000)."], "quench_ps": 13.8, "partly_crystallised": false, "density_g_cm3": 3.226, "optical_permittivity_zz": 2.646, "gap_ev": {"r2scan": 3.535, "hse06": 4.661, "dielectric_dependent_pbe0": 6.686, "dielectric_dependent_pbe0_with_vibrations": 6.48}, "cations": {"Ga": {"anions_around": 3.957, "median_bond_angstrom": 1.864}, "Si": {"anions_around": 4.0, "median_bond_angstrom": 1.622}}, "largest_force_left_ev_angstrom": 0.043, "structure_from_learned_potential": {"lattice_angstrom": [[12.156, 0.0, 0.0], [0.0, 12.156, 0.0], [0.0, 0.0, 12.156]], "sites_fractional": [["Ga", 0.1417, 0.6625, 0.8825], ["Ga", 0.525, 0.7616, 0.1892], ["O", 0.2435, 0.6243, 0.9854], ["Ga", 0.8407, 0.4249, 0.3943], ["N", 0.6605, 0.389, 0.352], ["O", 0.0248, 0.3129, 0.9678], ["O", 0.3525, 0.9225, 0.294], ["Si", 0.7297, 0.8033, 0.3158], ["Si", 0.9351, 0.229, 0.2282], ["O", 0.4378, 0.6287, 0.0975], ["Si", 0.3427, 0.3998, 0.3634], ["O", 0.6302, 0.2841, 0.1507], ["Ga", 0.1809, 0.8427, 0.7359], ["O", 0.232, 0.4596, 0.3999], ["N", 0.4281, 0.4868, 0.2939], ["O", 0.5243, 0.0228, 0.3923], ["Ga", 0.8153, 0.3674, 0.6695], ["Si", 0.2753, 0.3195, 0.7728], ["O", 0.6141, 0.7919, 0.9211], ["Si", 0.6327, 0.5288, 0.6349], ["O", 0.3897, 0.7819, 0.9543], ["O", 0.8898, 0.1224, 0.8655], ["O", 0.821, 0.5711, 0.3746], ["O", 0.215, 0.6902, 0.7519], ["O", 0.7882, 0.4406, 0.1764], ["Si", 0.9804, 0.7938, 0.5717], ["O", 0.9885, 0.478, 0.1046], ["O", 0.0151, 0.7569, 0.4443], ["Ga", 0.0934, 0.8961, 0.0097], ["O", 0.4022, 0.4218, 0.0749], ["O", 0.6879, 0.9838, 0.5193], ["Ga", 0.3542, 0.9194, 0.1335], ["Ga", 0.5458, 0.4835, 0.4022], ["O", 0.8758, 0.8781, 0.5619], ["O", 0.3263, 0.0693, 0.4578], ["Ga", 0.3397, 0.9701, 0.5691], ["O", 0.4305, 0.3747, 0.4677], ["O", 0.3736, 0.2773, 0.6957], ["Si", 0.6657, 0.3967, 0.2107], ["Si", 0.1232, 0.462, 0.4766], ["O", 0.2993, 0.2921, 0.2968], ["O", 0.8293, 0.4492, 0.9606], ["O", 0.1153, 0.8247, 0.8777], ["Ga", 0.9059, 0.5869, 0.7288], ["O", 0.7095, 0.1399, 0.3692], ["Ga", 0.7238, 0.2131, 0.0649], ["O", 0.9671, 0.804, 0.035], ["Si", 0.352, 0.8019, 0.3706], ["O", 0.3944, 0.5921, 0.6486], ["O", 0.8139, 0.6908, 0.8249], ["N", 0.9517, 0.4223, 0.7283], ["O", 0.0322, 0.6761, 0.2482], ["O", 0.1425, 0.5652, 0.5588], ["Si", 0.7448, 0.8596, 0.5541], ["O", 0.2245, 0.905, 0.0785], ["Ga", 0.9588, 0.431, 0.8834], ["O", 0.2353, 0.7486, 0.3471], ["O", 0.6878, 0.8267, 0.6664], ["O", 0.6948, 0.9333, 0.3009], ["Ga", 0.0854, 0.3556, 0.6841], ["Ga", 0.2474, 0.573, 0.6606], ["Ga", 0.6847, 0.2641, 0.4462], ["O", 0.3709, 0.8428, 0.4935], ["Si", 0.5038, 0.8555, 0.9607], ["O", 0.5775, 0.4129, 0.6637], ["Si", 0.857, 0.4972, 0.0804], ["Ga", 0.9224, 0.7376, 0.1653], ["O", 0.053, 0.2868, 0.1851], ["O", 0.0696, 0.9157, 0.2399], ["O", 0.8792, 0.2986, 0.3223], ["O", 0.1909, 0.409, 0.0658], ["O", 0.4293, 0.5985, 0.8671], ["O", 0.0118, 0.4875, 0.4075], ["O", 0.5923, 0.6251, 0.7286], ["N", 0.2963, 0.9387, 0.7132], ["O", 0.4612, 0.7854, 0.7424], ["O", 0.2214, 0.4417, 0.7362], ["O", 0.5989, 0.5671, 0.5132], ["O", 0.584, 0.206, 0.5582], ["O", 0.1617, 0.25, 0.7605], ["O", 0.9802, 0.1086, 0.2683], ["Si", 0.3712, 0.6529, 0.9757], ["O", 0.4731, 0.9546, 0.8741], ["Si", 0.0663, 0.3716, 0.0851], ["Si", 0.4283, 0.9167, 0.7531], ["Si", 0.3034, 0.3474, 0.0282], ["O", 0.1069, 0.3462, 0.5387], ["O", 0.4492, 0.7348, 0.314], ["Si", 0.4595, 0.5054, 0.1602], ["Si", 0.2905, 0.1901, 0.2135], ["O", 0.6603, 0.7271, 0.2334], ["O", 0.799, 0.3377, 0.5219], ["O", 0.7643, 0.5182, 0.6673], ["O", 0.19, 0.1037, 0.2243], ["O", 0.7162, 0.7833, 0.4483], ["O", 0.3021, 0.2273, 0.087], ["O", 0.3978, 0.1146, 0.2438], ["O", 0.8463, 0.6335, 0.0765], ["O", 0.9387, 0.6794, 0.6209], ["Ga", 0.1005, 0.795, 0.32], ["Ga", 0.6792, 0.7498, 0.792], ["O", 0.8563, 0.798, 0.2804], ["O", 0.5918, 0.4961, 0.1574], ["Si", 0.0734, 0.0418, 0.2021], ["N", 0.8655, 0.2049, 0.1087], ["Ga", 0.9081, 0.6912, 0.9421], ["O", 0.7118, 0.0639, 0.7433], ["Ga", 0.6146, 0.0737, 0.6346], ["Ga", 0.9536, 0.1602, 0.9925], ["Si", 0.4005, 0.0383, 0.353], ["Ga", 0.9566, 0.627, 0.3783], ["N", 0.0051, 0.59, 0.8727], ["O", 0.3175, 0.3297, 0.8992], ["O", 0.6848, 0.1599, 0.936], ["O", 0.7609, 0.2724, 0.7656], ["O", 0.4868, 0.9925, 0.6544], ["Ga", 0.4808, 0.3167, 0.6039], ["N", 0.4992, 0.8865, 0.0999], ["Si", 0.6566, 0.0231, 0.3885], ["O", 0.0799, 0.8569, 0.6284], ["Si", 0.7634, 0.155, 0.8266], ["Si", 0.4577, 0.6519, 0.7465], ["O", 0.045, 0.0415, 0.062]]}, "structure_after_r2scan": {"lattice_angstrom": [[12.431, -0.222, -0.164], [-0.222, 12.056, -0.001], [-0.164, -0.001, 11.916]], "sites_fractional": [["Ga", 0.1424, 0.6631, 0.8822], ["Ga", 0.5217, 0.7627, 0.1929], ["O", 0.2464, 0.6238, 0.9848], ["Ga", 0.8229, 0.4114, 0.3971], ["N", 0.6641, 0.3895, 0.3504], ["O", 0.0205, 0.3144, 0.973], ["O", 0.3493, 0.9245, 0.2882], ["Si", 0.7261, 0.8053, 0.3096], ["Si", 0.9367, 0.2257, 0.2366], ["O", 0.4386, 0.6301, 0.1016], ["Si", 0.357, 0.3937, 0.3751], ["O", 0.6327, 0.2806, 0.1454], ["Ga", 0.1805, 0.8452, 0.7361], ["O", 0.2673, 0.4376, 0.4544], ["N", 0.4324, 0.4881, 0.301], ["O", 0.5195, 0.0158, 0.3931], ["Ga", 0.8092, 0.3632, 0.6776], ["Si", 0.2619, 0.3243, 0.7647], ["O", 0.6157, 0.7947, 0.9239], ["Si", 0.633, 0.5254, 0.647], ["O", 0.3938, 0.7824, 0.9538], ["O", 0.8863, 0.1195, 0.868], ["O", 0.8593, 0.5543, 0.4017], ["O", 0.2145, 0.6927, 0.751], ["O", 0.7835, 0.4481, 0.177], ["Si", 0.9827, 0.7932, 0.566], ["O", 0.9841, 0.4777, 0.112], ["O", 0.0208, 0.7549, 0.4388], ["Ga", 0.0964, 0.9037, 0.0111], ["O", 0.3919, 0.4239, 0.0764], ["O", 0.6891, 0.9802, 0.5165], ["Ga", 0.3586, 0.9216, 0.1238], ["Ga", 0.5549, 0.4831, 0.4039], ["O", 0.8785, 0.8741, 0.556], ["O", 0.3308, 0.0718, 0.4577], ["Ga", 0.3364, 0.9688, 0.5687], ["O", 0.4562, 0.357, 0.464], ["O", 0.3617, 0.2841, 0.6937], ["Si", 0.6638, 0.3967, 0.205], ["Si", 0.1412, 0.4676, 0.4655], ["O", 0.2984, 0.2983, 0.2976], ["O", 0.8306, 0.4469, 0.9591], ["O", 0.1181, 0.8248, 0.88], ["Ga", 0.9039, 0.5866, 0.7286], ["O", 0.6947, 0.142, 0.3663], ["Ga", 0.726, 0.204, 0.0705], ["O", 0.9663, 0.8158, 0.0305], ["Si", 0.3458, 0.8014, 0.3635], ["O", 0.3942, 0.5887, 0.6484], ["O", 0.8164, 0.6944, 0.8247], ["N", 0.9467, 0.4217, 0.728], ["O", 0.0261, 0.6856, 0.2349], ["O", 0.1486, 0.5782, 0.5442], ["Si", 0.7491, 0.8569, 0.5515], ["O", 0.2318, 0.9335, 0.0647], ["Ga", 0.9581, 0.4314, 0.8856], ["O", 0.2351, 0.7443, 0.3201], ["O", 0.6933, 0.8231, 0.665], ["O", 0.6827, 0.932, 0.2951], ["Ga", 0.0738, 0.3619, 0.6736], ["Ga", 0.2484, 0.5803, 0.6546], ["Ga", 0.6655, 0.2603, 0.4512], ["O", 0.3487, 0.8391, 0.4914], ["Si", 0.5094, 0.8573, 0.9622], ["O", 0.5742, 0.4097, 0.677], ["Si", 0.8573, 0.4996, 0.0805], ["Ga", 0.9163, 0.7519, 0.1625], ["O", 0.0514, 0.2864, 0.1931], ["O", 0.0741, 0.9161, 0.2295], ["O", 0.8837, 0.295, 0.3308], ["O", 0.1848, 0.4129, 0.073], ["O", 0.4295, 0.5961, 0.8703], ["O", 0.0846, 0.5004, 0.3491], ["O", 0.5922, 0.6243, 0.7363], ["N", 0.3, 0.937, 0.7158], ["O", 0.4627, 0.7832, 0.7418], ["O", 0.2121, 0.4467, 0.7267], ["O", 0.606, 0.5641, 0.521], ["O", 0.5771, 0.199, 0.567], ["O", 0.1502, 0.2524, 0.7442], ["O", 0.9823, 0.1048, 0.2751], ["Si", 0.3719, 0.6522, 0.9764], ["O", 0.4802, 0.9561, 0.8736], ["Si", 0.0622, 0.3751, 0.0941], ["Si", 0.4295, 0.9136, 0.7529], ["Si", 0.2897, 0.3509, 0.0289], ["O", 0.0756, 0.366, 0.5238], ["O", 0.449, 0.7415, 0.3203], ["Si", 0.4572, 0.5046, 0.1632], ["Si", 0.2884, 0.1927, 0.2157], ["O", 0.6545, 0.7213, 0.2311], ["O", 0.7825, 0.33, 0.5293], ["O", 0.7611, 0.5147, 0.6803], ["O", 0.1884, 0.1081, 0.2367], ["O", 0.7165, 0.7802, 0.4434], ["O", 0.2899, 0.2286, 0.0859], ["O", 0.3961, 0.1222, 0.2445], ["O", 0.8491, 0.6362, 0.0732], ["O", 0.9452, 0.6788, 0.6219], ["Ga", 0.1032, 0.7967, 0.3152], ["Ga", 0.6841, 0.7515, 0.7973], ["O", 0.8476, 0.8143, 0.271], ["O", 0.585, 0.4902, 0.154], ["Si", 0.0737, 0.0469, 0.2046], ["N", 0.8652, 0.2011, 0.1148], ["Ga", 0.915, 0.6956, 0.94], ["O", 0.7131, 0.054, 0.743], ["Ga", 0.6147, 0.0637, 0.634], ["Ga", 0.9513, 0.1614, 0.9971], ["Si", 0.3994, 0.0393, 0.3515], ["Ga", 0.9886, 0.6077, 0.367], ["N", 0.0049, 0.5921, 0.8742], ["O", 0.297, 0.3361, 0.8968], ["O", 0.6863, 0.1417, 0.9416], ["O", 0.7542, 0.2675, 0.7752], ["O", 0.4863, 0.9861, 0.6499], ["Ga", 0.479, 0.31, 0.6138], ["N", 0.501, 0.8899, 0.1031], ["Si", 0.6489, 0.0199, 0.3859], ["O", 0.0801, 0.8626, 0.626], ["Si", 0.7616, 0.1465, 0.8313], ["Si", 0.4605, 0.6491, 0.7481], ["O", 0.0463, 0.0504, 0.063]]}, "run_times": ["r²SCAN and HSE06 on the channel's crystal in our DFT code (8 atoms): 26 s on 16 vCPUs (Intel Xeon).", "melt, quench and vibrations of the glass with PET-MAD, 6 runs (123 atoms): 1,172 to 3,433 s each on 4 vCPUs (AMD EPYC, Intel Xeon).", "r²SCAN relaxation of the glass in our DFT code, 6 runs (123 atoms): 211 to 495 s each on 16 vCPUs (AMD EPYC, Intel Xeon).", "levels of the glass in our DFT code, once with HSE06 and twice with dielectric-dependent PBE0, 6 runs (123 atoms): 395 to 811 s each on 16 vCPUs (AMD EPYC, Intel Xeon).", "melt and quench of the insulator on the channel with PET-MAD, 10 runs (237 atoms): 650 to 1,381 s each on 16 vCPUs (AMD EPYC, Intel Xeon).", "r²SCAN relaxation of the stack in our DFT code, 10 runs (237 atoms): 126 to 229 s each on 16 vCPUs (AMD EPYC, Intel Xeon)."]}